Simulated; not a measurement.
{"fragment": "I", "formula": "I", "covered_by": "CH2CHCH2*, 3 in the cell, or 2.9 a nm²", "face": "Ru(0001)", "about": "Part of a network of reactions for the thermal atomic layer deposition of Ru on itself. The slab was cut from the crystal at rev-vdW-DF2's lattice (a = 2.711, c = 4.276 Å), and is 6.4 Å thick, with its lowest 50% of atoms held. In rev-vdW-DF2's tests of this slab with Cl, CO and an adatom, a finer k-mesh than the energies' moved an energy of adsorption by up to 0.01 eV (0.5%), a wider cell (where the site was the same) by 0.01 eV (0.6%), and more held layers by 0.07 eV (3.3%), where the percentages are of those energies' mean size.", "method": "Plane-wave PAW DFT in our DFT code. rev-vdW-DF2 made the structures and vibrations, from starts that learned potentials proposed, and r²SCAN+rVV10, optB88-vdW and RPBE are single points on those structures. optB88-vdW is close kin to rev-vdW-DF2, so their agreement shows little. RPBE has no dispersion, so it binds large fragments too weakly, to the slab and to each other. A star marks what is adsorbed. Energies are electronic, with no zero-point energy unless they say so. PET-MAD ran with D3 dispersion. The slab is Ru64, with its lowest 32 atoms held, in a cell of 1.02 nm² by 22.5 Å, with a dipole correction. Its k-mesh is 2×2 shifted for structures and 3×3 shifted for energies, which are extrapolated from a Gaussian smearing of 0.2 eV. Each energy had a search for lower electronic states. rev-vdW-DF2's also tested for a magnet, and the other methods have spin only where it found one. In a bond or a structure the slab's atoms are marked (s) and the layer's (l), and z is from the slab's highest atom under the layer alone. Atoms count as bonded within 1.22 times the sum of their covalent radii plus 0.1 Å, and hollows of different stacking aren't told apart. Wavenumbers are with the slab held still, so by the reduced mass the stretch of a bond to one of its atoms is too low, by up to about half where that atom is much the lighter. The layer is held still too, so the stretch of a heavy atom's bond to one of its light atoms can be several times too low. The layer's copies are spectators, and whatever the equation names is added to them. Every structure has that same count, which stay whole on the slab but are arranged anew, and its energy is taken against the layer alone, as its own search arranged it, which needn't be the lowest way. What is added can squeeze the spectators into the rest of a small cell, which can cost more than on a wide face at this coverage. Only a metal atom that is added, bare or in a complex, may bond to spectators, and not if one of its ligands is their like. Any other bond to one counts as another species, and so as another step. Whether such a layer would form, or last at a process's temperature, isn't tested here.", "the_layer_alone_in_rev-vdW-DF2": {"copies_by_their_bonds": {"C to 1 Ru (×3)": 2, "C to 1 Ru; C to 2 Ru (×2)": 1}}, "known_errors": ["Against 9 binding energies of H, O and small molecules on Ru, Rh and Ir, derived from measurements, the mean absolute error was 0.33 eV (29% of the mean size) in rev-vdW-DF2, 0.49 (43%) in r²SCAN+rVV10, 0.33 (29%) in optB88-vdW and 0.29 (25%) in RPBE. In rev-vdW-DF2, all of them were too strong. RPBE's error is mostly that of NH₃ and two alkanes, which it binds too weakly or not at all. In rev-vdW-DF2, 7 differences between them of over 0.2 eV (0.61 on average) were 25% off, and 100% had the right sign. So rev-vdW-DF2 missed our pass mark (0.2 eV and 25%, with differences under 50% off and 85% right in sign). Trends between faces are barely tested. No measured case had a halogen, a precursor or a large ligand, or was on Mo or a compound.", "That check is of clean faces. Among spectators only two values were checked, water's binding among O on Ru and CO's barrier to burning among O on Rh (with 0.44 of a layer, against the measured 0.5), and the mean absolute error was 0.18 eV (20% of the mean size) in rev-vdW-DF2, 0.33 (37%) in r²SCAN+rVV10, 0.18 (21%) in optB88-vdW and 0.27 (30%) in RPBE. These are too few for a pass.", "A lower arrangement may exist. A fragment that is no step's reactant has seldom had such a start.", "Of 161 random states and tops on covered faces, a search twice as long from another seed found one lower by over 0.1 eV for 29 (18%), by 1.12 eV at most, and only a higher one for 25. It found one for 1 of the 2 that had none.", "In 14 random cases with no spin in the narrower cells, VASP's r²SCAN+rVV10 gave the saddles' heights over their two ends within 0.008 eV of this program's on average (1.0% of their mean size), and 0.04 eV at worst."], "search": "The learned potential PET-MAD relaxed 72 starts, and then 32 changes to the lowest. Another learned potential relaxed the lowest again. DFT relaxed 5 of the proposed structures.", "reaction": "I(g) → I*", "its_energy_eV": {"covered": {"rev-vdW-DF2": -3.65, "r²SCAN+rVV10": -3.89, "optB88-vdW": -3.58, "RPBE": -2.73, "range": "1.16 eV, 34% of their mean size (0.31 eV without RPBE)", "signs": "agree"}, "clean": {"rev-vdW-DF2": -3.7, "r²SCAN+rVV10": -3.9, "optB88-vdW": -3.61, "RPBE": -2.98}}, "rise_from_the_clean_face_eV": {"rev-vdW-DF2": 0.05, "r²SCAN+rVV10": 0.01, "optB88-vdW": 0.03, "RPBE": 0.24, "range": "0.23 eV, of values near zero (0.04 eV without RPBE)", "signs": "too near zero to tell"}, "in_rev-vdW-DF2": {"bonded": "I to 3 Ru", "bonded_on_the_clean_face": "I to 3 Ru", "bonds_to_the_slab_Å": {"I1–Ru(s)": [2.76, 2.77, 2.77]}, "bader_charge_e": -0.23, "work_function_eV": {"the_layer_alone": 3.92, "with_it": 3.95}, "wavenumbers_cm-1": "60 63 119", "to_the_nearest_spectators_Å": ["I1–H(l) 3.27", "I1–H(l) 3.55", "I1–H(l) 3.61"], "structure_Å": "I1 0.00 0.00 2.23; Ru(s) -1.37 -0.77 -0.05; Ru(s) -0.01 1.57 -0.04; Ru(s) 1.35 -0.77 -0.07; H(l) 2.52 -2.06 2.51; H(l) 3.33 1.21 2.01; H(l) -2.84 -2.20 2.52"}, "run_times": ["a search for a fragment's layers with the learned potential PET-MAD (136 atoms): 3,846 s on 16 vCPUs (AMD EPYC).", "anneals by molecular dynamics, and relaxations with a learned potential, and not DFT (88 atoms): 125 s on one shared H100.", "relaxations with a learned potential, and not DFT, 2 runs (88 to 89 atoms): 2 s each on one shared H100.", "rev-vdW-DF2 relaxation of a slab in our DFT code, 9 runs (88 to 89 atoms): 64 to 309 s each on 16 vCPUs (AMD EPYC, Intel Xeon).", "rev-vdW-DF2 single point on a slab in our DFT code, with a search for lower electronic states, 4 runs (88 to 89 atoms): 33 to 817 s each on 16 vCPUs (AMD EPYC, Intel Xeon).", "a search for a fragment's poses with the learned potential PET-MAD (65 atoms): 50 s on 16 vCPUs (AMD EPYC).", "a search for a fragment's poses among spectators with the learned potential PET-MAD (89 atoms): 221 s on 16 vCPUs (AMD EPYC).", "r²SCAN+rVV10 single point on a slab in our DFT code, with a search for lower electronic states, 2 runs (88 to 89 atoms): 138 to 179 s each on 16 vCPUs (AMD EPYC, Intel Xeon).", "optB88-vdW single point on a slab in our DFT code, with a search for lower electronic states, 2 runs (88 to 89 atoms): 68 to 106 s each on 16 vCPUs (Intel Xeon).", "RPBE single point on a slab in our DFT code, with a search for lower electronic states, 2 runs (88 to 89 atoms): 38 to 78 s each on 16 vCPUs (AMD EPYC, Intel Xeon).", "rev-vdW-DF2 force constants of an adsorbate by finite differences in our DFT code (89 atoms): 111 s on 16 vCPUs (AMD EPYC)."]}